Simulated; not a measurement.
{"formula": "Ni4CBi2", "space_group": "I4/mmm", "property": "Bader charges", "method": {"name": "r²SCAN, with Bader's analysis of the density", "program": "our DFT code", "known_error": "In our tests on over 100 crystals, our DFT code's and VASP's mean charges of an element differed by 0.01 e in the median, and by about 0.3 e at most, in perchlorates, where our DFT code's match a calculation with all the electrons."}, "notes": ["Sites are numbered by element in the order of the structure's list, and are given only where an element's atoms differ by 0.05 e or more.", "A Bader charge is not an oxidation state: in a salt it's usually smaller, and in an alloy it also counts how the atoms share the space.", "Our own script averages the atoms' charges, and gives any maximum of the density on a bond between two like atoms of a non-metal or metalloid to those atoms.", "Electrons between the atoms, as in an electride, count as an atom's unless the density has a maximum there.", "The values leave out spin–orbit coupling."], "structure": {"cell": {"a": 3.843, "c": 14.139}, "sites": [["Ni", "4c", 0, 0.5, 0], ["Ni", "4e", 0, 0, 0.1283], ["C", "2a", 0, 0, 0], ["Bi", "4e", 0, 0, 0.3345]], "relaxed_in": "r²SCAN", "starting_structure": "a calculated one from the Alexandria database"}, "values": {"mean_charges_e": {"Ni": 0.15, "C": -1.01, "Bi": 0.21}, "charges_of_unlike_sites_e": {"Ni1": 0.28, "Ni2": 0.01}, "mean_basin_volumes_Å3": {"Ni": 12.0, "C": 8.0, "Bi": 24.1}}, "ground_state": {"method": "r²SCAN", "program": "our DFT code", "energy_above_hull_meV_per_atom": 135, "magnetic_order": "none"}, "run_times": {"this_property": ["Our DFT code, r²SCAN single point with Bader charges (7 atoms, 972 k-points): 41 s on 4 vCPUs (Intel Xeon)."]}}